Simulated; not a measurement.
{"formula": "CaNb2O6", "space_group": "C2/m", "property": "lattice thermal conductivity", "of": {"temperature_K": 600}, "method": {"name": "the phonons' Boltzmann equation with three-phonon, four-phonon and isotope scattering, and wave-like tunnelling between branches, on forces from r²SCAN", "program": "The DFT code, phono3py 4.13 and FourPhonon 1.3, with our own scripts for the force constants", "known_error": "In our test of r²SCAN near 300 K on 7 crystals with such strongly damped phonons, it was typically a factor of 1.4 from the measured value, and mostly too low."}, "notes": ["The crystal is taken as perfectly ordered, and any mixing of its elements on one kind of site, as in a solid solution, would usually lower the conductivity, and greatly if their masses differ widely.", "The conductivity is a mean over directions, for the perfect lattice as it is at 0 K, whether or not that survives to this temperature.", "The force constants were fitted to the forces in 158 randomly displaced supercells, with Born charges found by perturbation theory with r²SCAN.", "The strongest bonds set the cubic forces' share, which says little of a loosely held atom.", "The carriers' medians are weighted by the heat that each mode carries, and that of the free path needn't be the product of the other two. These medians follow whichever modes still carry the heat, so more scattering can raise them.", "The carriers' speed along a direction is only its part that way, and the figures that name no direction are of the mean.", "Branches are counted from the lowest at each wavevector.", "The phonons' mesh has 1,050 wavevectors, and a listed mode's share of the heat is that of all its equivalent wavevectors together. The modes nearest Γ also stand for the longer waves that the mesh misses, so their shares, and those of the lowest frequencies, depend on the mesh.", "Tunnelling between branches is in the conductivity, and is left out of the shares of the heat and of the medians.", "The grains' walls are taken to scatter every phonon. The values by axis within one grain have the bulk crystal's tunnelling.", "An element's sites are numbered in the order in which the structure lists them.", "Wavevectors q are in the reciprocal axes of the conventional cell.", "The remaining notes are on the crystal's structure and ground state.", "In a wide-gap oxide of Ti, V, Nb, Ta, Mo or W, the gap in r²SCAN is typically 0 to 15% below the measured edge of absorption, by our tests."], "caution": "Some of these results are doubtful; see the notes after them.", "values": {"conductivity_W_per_m_K": 3.6, "conductivity_by_axis_W_per_m_K": {"a": 3.2, "b": 5.1, "c": 2.4}, "principal_conductivities_W_per_m_K": [2.4, 3.3, 5.1], "isotopically_pure_conductivity_W_per_m_K": 3.6, "conductivity_in_100_nm_grains_W_per_m_K": 3.0, "conductivity_by_axis_within_one_100_nm_grain_W_per_m_K": {"a": 2.5, "b": 4.4, "c": 2.0}, "frequency_below_which_heat_is_carried_in_100_nm_grains_cm-1": {"50%": 96, "90%": 556}, "percent_of_heat_by_the_lowest_three_branches_in_100_nm_grains": 61, "lattice_thermal_diffusivity_mm2_per_s": 1.3, "isochoric_heat_capacity_MJ_per_m3_K": 2.76, "heat_carriers": {"median_free_path_nm": 8.8, "median_speed_km_per_s": 3.2, "median_lifetime_ps": 2.7, "percent_of_heat_capacity_that_carries_half_the_heat": 1.5}, "heat_carriers_along_the_best_direction": {"median_speed_km_per_s": 2.7, "median_lifetime_ps": 2.0, "percent_of_heat_capacity_that_carries_half_the_heat": 1.7}, "heat_carriers_along_the_worst_direction": {"median_speed_km_per_s": 2.0, "median_lifetime_ps": 3.1, "percent_of_heat_capacity_that_carries_half_the_heat": 0.69}, "frequency_below_which_heat_is_carried_cm-1": {"50%": 79, "90%": 451}, "percent_of_heat_by_frequency_cm-1": {"0 to 100": 60, "100 to 200": 17, "200 to 300": 6, "300 to 400": 5, "400 to 500": 2, "500 to 600": 2, "600 to 700": 2, "over 700": 4}, "percent_of_heat_by_branch": {"1": 26, "2": 21, "3": 21, "4": 2, "5": 2, "6": 2, "7 to 27": 25}, "modes_that_carry_the_most_heat": [{"branch": 1, "at": "q = (1/5, 0, −1/7)", "equivalent_wavevectors": 2, "frequency_cm-1": 22, "speed_km_per_s": 2.8, "lifetime_ps": 95, "percent_of_heat": 3.1}, {"branch": 1, "at": "q = (0, 1/15, 0)", "equivalent_wavevectors": 2, "frequency_cm-1": 18, "speed_km_per_s": 3.1, "lifetime_ps": 88, "percent_of_heat": 2.9}, {"branch": 3, "at": "q = (1/5, 1/15, −1/7)", "equivalent_wavevectors": 4, "frequency_cm-1": 58, "speed_km_per_s": 5.8, "lifetime_ps": 9.2, "percent_of_heat": 2.1}, {"branch": 3, "at": "q = (0, 1/15, 0)", "equivalent_wavevectors": 2, "frequency_cm-1": 44, "speed_km_per_s": 7.3, "lifetime_ps": 12, "percent_of_heat": 2.0}, {"branch": 2, "at": "q = (1/5, 0, −1/7)", "equivalent_wavevectors": 2, "frequency_cm-1": 27, "speed_km_per_s": 4.5, "lifetime_ps": 20, "percent_of_heat": 1.7}, {"branch": 3, "at": "q = (1/5, 1/15, 0)", "equivalent_wavevectors": 4, "frequency_cm-1": 64, "speed_km_per_s": 6.6, "lifetime_ps": 4.7, "percent_of_heat": 1.3}, {"branch": 1, "at": "q = (1/5, 0, 0)", "equivalent_wavevectors": 2, "frequency_cm-1": 21, "speed_km_per_s": 3.2, "lifetime_ps": 30, "percent_of_heat": 1.3}, {"branch": 1, "at": "q = (1/5, 1/15, −1/7)", "equivalent_wavevectors": 4, "frequency_cm-1": 32, "speed_km_per_s": 3.6, "lifetime_ps": 15, "percent_of_heat": 1.2}], "heat_capacity_weighted_anharmonic_linewidth_percent_of_frequency": 4.7, "cubic_forces_at_classical_thermal_displacements_percent_of_harmonic": 20, "four_phonon_percent_of_heat_carrying_phonons_scattering": 11, "tunnelling_percent_of_conductivity": 16}, "structure": {"cell": {"a": 9.99, "b": 3.816, "c": 7.229, "beta": 115.86}, "sites": [["Ca", "2a", 0, 0, 0], ["Nb", "4i", 0.1799, 0, 0.6305], ["O", "4i", 0.0182, 0, 0.6888], ["O", "4i", 0.2994, 0, 0.432], ["O", "4i", 0.3377, 0, 0.8804]], "relaxed_in": "r²SCAN", "starting_structure": "a calculated one from the Alexandria database"}, "ground_state": {"method": "r²SCAN", "program": "dft", "energy_above_hull_meV_per_atom": 16, "magnetic_order": "none"}, "notes_on_the_results": {"notes": ["The direction of the lowest principal value lies 8° from c.", "The conductivity would be 11% higher without four-phonon scattering, and unchanged in the relaxation-time approximation.", "Our own correction for the longest sound waves, which phono3py's mesh samples poorly, gives 10% of the conductivity.", "Tunnelling isn't calculated again for the mean values without four-phonon scattering, with one isotope of each element and in grains, but is held at 0.57 W/(m K).", "By the fitted force constants, the lowest optical mode at Γ is 146 cm⁻¹, moving the atoms mostly along b, with 92% of its kinetic energy on Nb; and the lowest mode of the waves that double the cell, at q = (0, 0, 1/2), is 63 cm⁻¹, moving the atoms mostly along b, with 77% of its kinetic energy on Nb and 23% on O (11% on O2).", "At 600 K its phonons are strongly damped. Heat then also shifts their frequencies, which is left out, and can change the value by a third or more.", "A separate calculation of its harmonic spectrum, by frozen waves, found no imaginary mode at its own wavevectors.", "The remaining notes are on the crystal's structure and ground state.", "The crystal lies 16 meV per atom above another structure of this formula, a measured one (COD 9000191) in space group Pbcn."]}, "run_times": {"this_property": ["Drawing of randomly displaced supercells: 2 s on 4 vCPUs (AMD EPYC).", "r²SCAN single point, 160 runs: from 8 s (27 atoms, 2×2×2 k-mesh) to 26 s (45 atoms, 2×2×2 k-mesh) on 4 vCPUs (AMD EPYC), summing to 43 min.", "r²SCAN single point, 2 runs (45 atoms, 12 k-points): 12 to 21 s each on 16 vCPUs (AMD EPYC).", "r²SCAN DFPT permittivity and Born charges with their ground state (9 atoms, 72 k-points, further k-points of its own for the field's response): 7 s on 16 vCPUs (AMD EPYC).", "phono3py and FourPhonon, phonon Boltzmann transport with three-phonon scattering and randomly sampled four-phonon processes, after a fit of force constants to given forces (9 atoms, 1,050 three-phonon q-points): 4.6 min on 16 vCPUs (Intel Xeon).", "Together these used 4.3 vCPU-hours."]}}